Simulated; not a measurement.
{"formula": "Li3GdAs2", "space_group": "P-3m1", "property": "magnetic ground state among collinear orders", "method": {"name": "r²SCAN", "program": "dft", "known_error": "On compounds whose moments are Gd's in our tests, it told rightly whether a magnet has a net moment or is an antiferromagnet in 74 of 88, and gave a net moment to 14 of the 68 antiferromagnets. Its competing phases and elements may have used any of our builds. Put on one zero, their energies agreed within 0.13 meV per atom in nine of ten, but about one magnetic run in fifty ended in another state."}, "notes": ["The moments are spins alone, and a site's is that within a sphere whose radius is about 0.4 of its atom's shortest bond."], "caution": "Some of these results are doubtful; see the notes after them.", "structure": {"cell": {"a": 4.244, "c": 6.829}, "sites": [["Li", "1a", 0, 0, 0], ["Li", "2d", "1/3", "2/3", 0.1453], ["Gd", "1b", 0, 0, 0.5], ["As", "2d", "1/3", "2/3", 0.7528]], "relaxed_in": "r²SCAN", "starting_structure": "a calculated one, made by putting other elements into a structure from the Materials Project or the Crystallography Open Database and relaxing it with the learned potential PET-OMat"}, "values": {"magnetic_order": "antiferromagnetic", "kind_of_order_is_decided_in_this_method": false, "net_moment_μB_per_formula_unit": 0.0, "site_moments_μB": {"Gd": [7.03, -7.03], "As": [0.03, -0.03]}, "list_of_orders": [{"order": "the ground state's order (spins opposed in none of the Gd–Gd pairs at 4.24 Å, all at 6.83 Å and none at 7.35 Å)", "energy_meV_per_magnetic_atom": -1.0}, {"order": "spins opposed in 2/3 of the Gd–Gd pairs at 4.24 Å, none at 6.83 Å and 2/3 at 7.35 Å", "energy_meV_per_magnetic_atom": -1.0}, {"order": "spins opposed in 2/3 of the Gd–Gd pairs at 4.24 Å, all at 6.83 Å and 1/3 at 7.35 Å", "energy_meV_per_magnetic_atom": -0.5}, {"order": "spins opposed in 2/3 of the Gd–Gd pairs at 4.24 Å, none at 6.83 Å and 1/3 at 7.35 Å", "energy_meV_per_magnetic_atom": -0.5}, {"order": "parallel spins", "energy_meV_per_magnetic_atom": 0}]}, "ground_state": {"method": "r²SCAN", "program": "dft", "energy_above_hull_meV_per_atom": 0}, "notes_on_the_results": {"notes": ["By their coarse meshes of k-points, the list's energies can be several meV off.", "The magnetic order is undecided, since the lowest states are too close to rank with confidence. One of them has a net moment of 7.0 μB per formula unit, and the values are for another. Spins are parallel out to 4.24 Å, and opposed in all of the Gd–Gd pairs at 6.83 Å and in none at 7.35 Å. The spins form alternating (001) layers, 6.8 Å apart.", "This is the lowest state found from six collinear starts. The list's distances and energies, per Gd, are from rougher runs with fewer k-points, on the structure relaxed from parallel spins. With the full k-points, and relaxed only where that promised a gain, this state lies 1.0 meV per Gd below parallel spins. Relaxing this order promised next to no gain, so its structure is the one to which the parallel start relaxed. The gap depends on the order: in r²SCAN and on the same k-points, another state, with a net moment of 7.0 μB per formula unit, has a gap that is 0.32 eV narrower. In the rougher runs, an opposed order at −0.5 meV per Gd has a gap in r²SCAN that is 0.44 eV wider than parallel spins'. The list leaves out further states, from −0.5 up.", "In r²SCAN, a gap as narrow as this crystal's is often half the real one, or less."]}}